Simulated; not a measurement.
{"formula": "Na2Zn2O3", "space_group": "P2_1/c", "property": "surface energy and band edges", "of": {"face": "(0 1 0)", "termination": "Na, with Zn at 0.19 Å beneath it as cut"}, "method": {"name": "r²SCAN on a slab, with HSE06 for the band edges that are marked so", "program": "dft", "known_error": "In our tests on ten faces, ionisation energies were on average 0.4 eV off in HSE06 and 0.8 in r²SCAN, and up to 1.1 and 1.7 too low (MgO), and seven faces' affinities 0.3 and 0.4 eV off on average, and up to 0.9 and 1.2; the surface energy is untested."}, "notes": ["The cut breaks 6.6 Na–O (2.34 Å) and 6.6 Zn–O (1.94 Å) bonds per nm², for the two new faces together.", "The slab is bare and stoichiometric. A learned potential (PET-OMat) chose its cut and starting positions, from which r²SCAN relaxed it, with its middle held. A reconstruction may have been missed.", "The remaining notes are on the crystal's structure and ground state.", "A real form can lie above another if it is made at high pressure or temperature. DFT can also misrank two forms, as r²SCAN puts rutile above anatase, and hcp Co above bcc.", "The gap of an oxide of Zn, Cd, In or tetravalent Sn in r²SCAN is often half the real one."], "values": {"surface_energy_J_per_m2": 0.94, "ionisation_energy_eV": 3.98, "electron_affinity_eV": 2.4, "ionisation_energy_hse06_eV": 4.7, "electron_affinity_hse06_eV": 1.97, "gap_at_face_eV": 1.57, "tensile_surface_stress_averaged_over_directions_N_per_m": -0.7, "outer_atoms_move_out_from_slab_middle_A": {"Na": 0.03}}, "structure": {"cell": {"a": 5.782, "b": 5.88, "c": 5.925, "beta": 118.13}, "sites": [["Na", "4e", 0.1383, 0.1565, 0.4037], ["Zn", "4e", 0.3406, 0.6233, 0.5786], ["O", "2a", 0, 0, 0], ["O", "4e", 0.3586, 0.5886, 0.2453]], "relaxed_in": "r²SCAN", "starting_structure": "a calculated one from the Materials Project", "slab": {"atoms": 42, "thickness_A": 17.6, "surface_cell": {"a": 5.78, "b": 5.92, "gamma": 61.9}}}, "ground_state": {"method": "r²SCAN", "program": "dft", "energy_above_hull_meV_per_atom": 6, "magnetic_order": "none"}, "notes_on_the_results": {"notes": ["The remaining notes are on the crystal's structure and ground state.", "The crystal lies 6 meV per atom above another structure of this formula, one from the Materials Project in space group P4_32_12."]}, "run_times": {"this_property": ["The learned potential PET-OMat, first guess at the structure, which DFT may not use (14 atoms): 7 s on 4 vCPUs (Intel Xeon).", "The learned potential PET-OMat, screening and relaxations of candidate slabs, 3 runs (at most 128 atoms): from 62 s (1 face) to 6.0 min (14 faces) on 16 vCPUs (Intel Xeon), summing to 8.5 min.", "r²SCAN relaxation in a fixed cell, 2 runs (cell with vacuum): 59 s (56 atoms, 6 k-points, 4 steps) and 65 s (42 atoms, 9 k-points, 9 steps) on 4 vCPUs (Intel Xeon).", "r²SCAN single point, 4 runs: from 5 s (14 atoms, 72 k-points) to 31 s (56 atoms, 8 k-points, cell with vacuum) on 4 vCPUs, summing to 69 s.", "r²SCAN relaxation in a fixed cell, 3 runs (cell with vacuum): from 16 s (28 atoms, 9 k-points, 5 steps) to 62 s (84 atoms, 6 k-points, 4 steps) on 16 vCPUs (Intel Xeon), summing to 1.7 min.", "r²SCAN single point, 3 runs (cell with vacuum): from 14 s (56 atoms, 6 k-points) to 33 s (84 atoms, 8 k-points) on 16 vCPUs (Intel Xeon), summing to 68 s.", "r²SCAN single point, 3 runs: from 17 s (14 atoms, 80 k-points) to 59 s (28 atoms, 16 k-points, cell with vacuum) on 4 vCPUs (Intel Xeon), summing to 98 s.", "r²SCAN single point with band energies, 2 runs (cell with vacuum): 46 s (42 atoms, 16 k-points, bands at 38 k-points) and 86 s (84 atoms, 8 k-points, bands at 18 k-points) on 16 vCPUs (Intel Xeon).", "r²SCAN single point with band energies, 2 runs (14 atoms, bands at 1 k-point): 5 s (64 k-points) and 17 s (36 k-points) on 4 vCPUs.", "HSE06 single point (14 atoms, 64 k-points): 10 s on 16 vCPUs (AMD EPYC).", "HSE06 single point, 2 runs (cell with vacuum): 37 s (28 atoms, 9 k-points) and 2.6 min (56 atoms, 6 k-points) on 16 vCPUs (Intel Xeon).", "Together these used 4.9 vCPU-hours.", "These runs were for 3 cuts of its faces together."]}}